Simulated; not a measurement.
{"material": "amorphous SiO₂/largely crystalline HfO₂ with an oxide layer of 75% Sc and 25% Sm", "family": "dipole layers between amorphous silica and largely crystalline hafnia", "design": {"dopant": "Sm", "codopant": "Sc", "share": 75}, "added_cations_1e14_per_cm2": {"Sc": 5.44, "Sm": 1.81}, "method": "Learned potentials made this structure. NEP89 quenched the two films, and PET-MAD relaxed them, and then, with every mass set to 25 u, melted the middle of the stack at 5000 K, held it at 3200 K for 4.5 ps, cooled it to 1400 K in 9 ps and then to 100 K, and relaxed it. r²SCAN in our DFT code at 500 eV (PAW, Γ point, dipole correction) then relaxed it for up to 12 steps, towards 0.12 eV/Å. Atoms tagged 0 stayed where the potentials put them, and those tagged 2 moved as one body. The undoped stacks' and crystalline oxides' values were calculated beforehand in our DFT code, with the same PAW files. A threshold shift is the vacuum step of a blank, which is the same stack with a layer of HfO₂, less this stack's. The learned potential is poor for open 4f shells, so it melted Y in place of Sm, and only the DFT relaxation tells the two apart. There Sm is trivalent, with its 4f electrons held in the core, so their levels are left out of the gap.", "check_against_measurements": "This method missed its check: for six elements, differences between mean shifts were 0.32 V off, where 0.25 was allowed and predicting no change gives 0.44. That supports a large change's direction, and not its size. The other quantities are unchecked. Measured with Sc alone, in other stacks: −0.05 V for a whole film of its oxide, with fixed charge taken out (Adachi et al., ECS Transactions 11(4), 157, 2007). No measured shift was compared for Sm.", "limits": "There is no silicon channel, gate metal or fixed charge, and the layer was put at the interface by hand. The potentials have no explicit long-range electrostatics. PET-MAD's energies favour large dipoles more than r²SCAN's do, so it probably exaggerates differences between layers. The slab's free faces can set its gap. The melt's height is fixed by an assumed volume for each oxide, which the added thickness mostly repeats.", "note": "This is one small glass. Its step scatters from glass to glass by 0.6 to 1.2 V, depending on the layer, so only the mean of many is a prediction. A state's shares are as our DFT code divides it among the atoms, and another division would give other shares.", "caution": "Some of these results are doubtful; see the notes after them.", "zero_of_the_shifts": "The blank only adds HfO₂ to HfO₂, which should shift nothing, yet its vacuum step lies 0.26 ± 0.05 V from that of the stack with no layer, for an unknown cause. So the zero of these shifts is unsure by about that much, and those from the blank were mostly more negative than the measured ones. This layer's mean shift is negative from the blank and positive from the stack with no layer, so the calculation doesn't show which way it moves a threshold.", "threshold_shift_of_all_cells_V": {"mean": -0.193, "standard_error": 0.064, "cells": 128, "mean_from_the_stack_with_no_layer": 0.072}, "r2SCAN": {"vacuum_step_hafnia_less_silica_eV": 0.154, "slab_gap_eV": 3.739, "highest_filled_state_shares": {"O": 0.91, "Si": 0.0, "Hf": 0.05, "Sc": 0.01, "Sm": 0.04}, "lowest_empty_state_shares": {"O": 0.63, "Si": 0.19, "Hf": 0.02, "Sc": 0.15, "Sm": 0.02}, "threshold_shift_V": -1.568, "largest_force_left_eV_per_angstrom": 0.11, "dopants": {"Sc": {"effective_coordination_number": 4.24, "oxygen_bond_angstrom": 2.02, "share_of_its_oxygens_on_Si": 0.23, "share_of_its_oxygens_on_Hf": 0.55}, "Sm": {"effective_coordination_number": 4.03, "oxygen_bond_angstrom": 2.252, "share_of_its_oxygens_on_Si": 0.33, "share_of_its_oxygens_on_Hf": 0.22}}, "Si_O_Si_bridges": 45, "oxygens_on_one_Si": 6, "O_O_bonds": 0}, "structure_from_the_learned_potentials": {"cell_angstrom": [10.5, 10.5, 29.0], "elements": "O O O O O Si Si O Si Si Si O Si Si O O O Si O Si Si O O Si Si Si O O O O O Si O O O O O O O O Si O O O Si O O O O O O O O Si O O O Si Si O Si Si Si O Si O Si O O O O O Hf O O O Hf O Hf O O O O O O O Hf O O O Hf Hf O O O O Hf O O O O O O Hf Hf O Hf O Hf O O Hf O O Hf Hf O O Hf O Hf O Hf O Hf O Hf O O Hf O Hf O O Hf O O O O O O O Hf Hf O O O O O Sc O O O Sm O Sc Sc Sm O O O Sc Sc Sc", "tags": "10101100000011110010110100110001001100111010000101011100101101001011011021122222121211221221222121211111111222211122211221121112221212122121121111111111111111111111", "positions_angstrom": [[9.637, 7.331, 10.333], [6.463, 9.793, 5.319], [7.469, 2.75, 11.959], [7.145, 3.904, 5.7], [6.109, 7.619, 12.053], [9.394, 0.737, 9.078], [5.062, 9.721, 6.157], [4.737, 3.018, 6.243], [2.286, 0.317, 6.237], [1.471, 7.931, 7.506], [6.609, 5.971, 8.592], [3.157, 4.156, 7.973], [1.873, 5.207, 12.038], [9.531, 5.943, 11.172], [1.288, 8.167, 9.108], [2.116, 3.877, 12.865], [5.326, 6.929, 8.218], [5.747, 4.28, 6.435], [1.988, 8.387, 14.18], [3.699, 2.698, 7.433], [0.241, 8.541, 10.267], [4.929, 2.949, 11.111], [3.79, 0.089, 5.601], [6.001, 3.26, 12.312], [8.681, 3.822, 6.268], [6.807, 9.943, 8.586], [10.028, 10.006, 9.959], [3.456, 8.943, 12.061], [4.597, 8.189, 6.047], [6.177, 4.528, 7.986], [0.676, 4.201, 8.612], [3.962, 2.073, 10.172], [8.748, 3.639, 7.888], [8.982, 10.395, 5.38], [0.278, 5.652, 12.124], [6.751, 5.904, 10.17], [1.889, 9.407, 6.948], [8.011, 6.479, 7.871], [9.774, 2.143, 9.84], [7.762, 0.676, 9.127], [2.155, 4.114, 9.267], [4.516, 2.015, 8.652], [5.495, 2.699, 13.733], [9.978, 0.842, 7.596], [9.97, 1.032, 5.98], [5.452, 10.163, 7.696], [8.366, 7.775, 5.557], [2.458, 2.711, 10.031], [2.732, 6.909, 7.253], [0.914, 8.515, 11.741], [0.962, 0.732, 5.373], [9.632, 8.756, 15.02], [3.778, 0.586, 10.73], [2.241, 8.084, 12.642], [9.45, 2.54, 5.621], [2.49, 1.681, 7.11], [8.016, 9.424, 12.098], [7.912, 9.303, 5.898], [6.488, 9.143, 11.597], [6.393, 9.196, 9.969], [9.066, 6.73, 6.612], [6.662, 6.136, 11.751], [4.341, 6.862, 6.908], [4.889, 5.607, 6.003], [3.933, 10.477, 12.227], [9.337, 5.275, 5.93], [9.741, 3.647, 9.144], [5.59, 10.256, 12.402], [0.046, 7.358, 6.942], [2.252, 5.222, 10.428], [9.211, 4.668, 10.264], [7.828, 9.237, 7.532], [9.627, 9.487, 22.141], [3.975, 4.343, 17.859], [7.235, 7.893, 14.759], [0.24, 0.737, 21.862], [6.958, 7.736, 23.232], [5.807, 2.487, 23.671], [4.368, 2.485, 22.152], [2.999, 9.478, 23.614], [9.494, 9.528, 19.993], [0.555, 5.987, 23.677], [5.701, 2.416, 16.299], [5.808, 5.99, 23.671], [8.004, 0.768, 14.46], [1.256, 4.042, 18.255], [6.959, 4.237, 23.237], [2.998, 5.981, 23.625], [6.958, 6.124, 19.639], [0.24, 4.235, 21.865], [9.624, 2.487, 22.144], [2.851, 7.756, 19.476], [2.962, 0.735, 21.666], [5.487, 4.235, 21.855], [2.998, 2.477, 23.63], [6.392, 1.064, 18.855], [9.626, 5.987, 22.14], [3.733, 2.514, 19.915], [0.555, 2.484, 23.681], [4.146, 5.966, 19.989], [8.92, 0.019, 17.555], [4.004, 0.547, 17.973], [9.098, 4.706, 17.811], [7.885, 8.784, 16.405], [0.945, 8.104, 15.797], [0.573, 6.204, 16.108], [0.316, 9.665, 18.342], [5.489, 7.733, 21.846], [4.37, 5.983, 22.151], [2.965, 7.723, 21.666], [8.246, 2.49, 23.609], [8.153, 7.704, 19.493], [1.178, 1.095, 18.579], [6.383, 3.936, 18.718], [1.707, 7.732, 23.251], [1.705, 4.232, 23.257], [8.215, 4.237, 21.652], [4.358, 7.771, 18.122], [5.5, 5.914, 18.149], [8.215, 0.741, 21.652], [6.956, 0.737, 23.235], [9.489, 6.053, 19.991], [2.852, 0.606, 19.587], [8.246, 9.487, 23.602], [2.824, 4.437, 19.508], [6.868, 7.789, 17.761], [8.179, 0.642, 19.47], [2.962, 4.224, 21.673], [0.556, 9.484, 23.678], [4.372, 9.483, 22.143], [9.0, 2.465, 19.923], [1.707, 0.733, 23.253], [1.642, 6.13, 19.534], [0.243, 7.737, 21.857], [8.153, 4.351, 19.475], [5.807, 9.487, 23.664], [8.247, 5.991, 23.604], [1.585, 8.054, 17.764], [8.217, 7.735, 21.649], [6.268, 10.014, 16.435], [2.808, 2.759, 15.602], [5.485, 0.737, 21.85], [0.161, 5.848, 18.03], [5.471, 9.561, 18.341], [2.656, 6.518, 12.564], [3.264, 0.842, 13.368], [6.971, 9.362, 19.721], [4.191, 9.497, 20.045], [0.828, 10.099, 16.385], [1.451, 2.483, 17.037], [9.48, 7.884, 17.814], [1.682, 9.423, 19.849], [5.668, 5.625, 16.256], [4.612, 4.033, 15.393], [0.229, 2.34, 15.587], [5.156, 2.456, 18.209], [6.106, 1.058, 15.015], [8.734, 1.097, 12.409], [8.275, 6.215, 12.23], [0.101, 1.008, 13.394], [5.926, 4.934, 12.493], [8.559, 8.007, 13.52], [9.905, 0.619, 15.314], [1.783, 2.191, 13.954]]}, "structure_after_r2SCAN": {"cell_angstrom": [10.5, 10.5, 29.0], "elements": "O O O O O Si Si O Si Si Si O Si Si O O O Si O Si Si O O Si Si Si O O O O O Si O O O O O O O O Si O O O Si O O O O O O O O Si O O O Si Si O Si Si Si O Si O Si O O O O O Hf O O O Hf O Hf O O O O O O O Hf O O O Hf Hf O O O O Hf O O O O O O Hf Hf O Hf O Hf O O Hf O O Hf Hf O O Hf O Hf O Hf O Hf O Hf O O Hf O Hf O O Hf O O O O O O O Hf Hf O O O O O Sc O O O Sm O Sc Sc Sm O O O Sc Sc Sc", "tags": "10101100000011110010110100110001001100111010000101011100101101001011011021122222121211221221222121211111111222211122211221121112221212122121121111111111111111111111", "positions_angstrom": [[9.649, 7.383, 10.33], [6.463, 9.793, 5.319], [7.458, 2.964, 11.855], [7.145, 3.904, 5.7], [6.134, 7.708, 12.068], [9.38, 0.766, 9.073], [5.062, 9.721, 6.157], [4.737, 3.018, 6.243], [2.286, 0.317, 6.237], [1.471, 7.931, 7.506], [6.609, 5.971, 8.592], [3.157, 4.156, 7.973], [1.923, 5.331, 11.982], [9.543, 5.999, 11.176], [1.288, 8.193, 9.096], [2.249, 4.022, 12.8], [5.326, 6.929, 8.218], [5.747, 4.28, 6.435], [2.046, 8.56, 14.132], [3.699, 2.698, 7.433], [0.248, 8.588, 10.258], [4.926, 3.158, 11.005], [3.79, 0.089, 5.601], [5.985, 3.42, 12.227], [8.681, 3.822, 6.268], [6.807, 9.943, 8.586], [10.022, 10.035, 9.929], [3.522, 9.063, 12.033], [4.597, 8.189, 6.047], [6.177, 4.528, 7.986], [0.676, 4.201, 8.612], [3.976, 2.167, 10.175], [8.748, 3.639, 7.888], [8.982, 10.395, 5.38], [0.315, 5.713, 12.092], [6.768, 5.956, 10.17], [1.889, 9.407, 6.948], [8.011, 6.479, 7.871], [9.758, 2.174, 9.835], [7.75, 0.709, 9.08], [2.156, 4.152, 9.262], [4.516, 2.015, 8.652], [5.442, 2.85, 13.615], [9.978, 0.842, 7.596], [9.97, 1.032, 5.98], [5.452, 10.163, 7.696], [8.366, 7.775, 5.557], [2.454, 2.759, 10.032], [2.732, 6.909, 7.253], [0.95, 8.616, 11.711], [0.962, 0.732, 5.373], [9.661, 9.154, 14.92], [3.846, 0.708, 10.779], [2.295, 8.224, 12.608], [9.45, 2.54, 5.621], [2.49, 1.681, 7.11], [8.086, 9.471, 12.093], [7.912, 9.303, 5.898], [6.553, 9.218, 11.615], [6.432, 9.221, 9.978], [9.066, 6.73, 6.612], [6.689, 6.241, 11.746], [4.341, 6.862, 6.908], [4.889, 5.607, 6.003], [4.016, 10.586, 12.268], [9.337, 5.275, 5.93], [9.735, 3.681, 9.151], [5.674, 10.361, 12.375], [0.046, 7.358, 6.942], [2.272, 5.313, 10.364], [9.225, 4.733, 10.248], [7.828, 9.237, 7.532], [9.684, 10.061, 22.055], [4.022, 4.886, 17.75], [7.279, 8.24, 14.755], [0.297, 1.312, 21.776], [7.016, 8.311, 23.146], [5.864, 3.061, 23.586], [4.425, 3.059, 22.066], [3.056, 10.053, 23.528], [9.553, 10.094, 19.89], [0.612, 6.562, 23.592], [5.822, 2.961, 16.208], [5.865, 6.565, 23.586], [8.012, 1.101, 14.462], [1.326, 4.597, 18.192], [7.016, 4.812, 23.152], [3.055, 6.556, 23.54], [7.011, 6.674, 19.574], [0.298, 4.81, 21.779], [9.682, 3.062, 22.058], [2.902, 8.294, 19.406], [3.019, 1.31, 21.581], [5.545, 4.809, 21.77], [3.056, 3.052, 23.544], [6.466, 1.612, 18.736], [9.683, 6.562, 22.054], [3.795, 3.071, 19.814], [0.613, 3.059, 23.595], [4.215, 6.521, 19.894], [8.971, 0.569, 17.424], [4.06, 1.102, 17.887], [9.155, 5.24, 17.745], [7.929, 9.276, 16.325], [0.959, 8.548, 15.741], [0.543, 6.674, 16.044], [0.38, 10.182, 18.257], [5.546, 8.308, 21.76], [4.427, 6.558, 22.065], [3.022, 8.297, 21.58], [8.303, 3.065, 23.524], [8.204, 8.257, 19.419], [1.24, 1.622, 18.458], [6.437, 4.495, 18.625], [1.764, 8.307, 23.165], [1.763, 4.806, 23.171], [8.272, 4.811, 21.567], [4.395, 8.323, 18.038], [5.565, 6.465, 18.061], [8.272, 1.316, 21.566], [7.013, 1.312, 23.149], [9.55, 6.625, 19.894], [2.909, 1.164, 19.501], [8.304, 10.062, 23.516], [2.907, 4.993, 19.432], [6.911, 8.314, 17.702], [8.237, 1.206, 19.384], [3.02, 4.799, 21.587], [0.614, 10.059, 23.593], [4.429, 10.058, 22.058], [9.05, 3.025, 19.834], [1.765, 1.307, 23.167], [1.708, 6.663, 19.509], [0.3, 8.312, 21.771], [8.193, 4.904, 19.402], [5.865, 10.061, 23.579], [8.304, 6.565, 23.518], [1.593, 8.508, 17.714], [8.274, 8.309, 21.564], [6.278, 10.46, 16.368], [2.906, 3.126, 15.55], [5.543, 1.311, 21.764], [0.223, 6.37, 18.007], [5.52, 10.101, 18.282], [2.686, 6.657, 12.494], [3.347, 0.939, 13.413], [7.032, 9.922, 19.64], [4.242, 10.064, 19.96], [0.88, 10.548, 16.277], [1.531, 3.033, 16.973], [9.508, 8.453, 17.71], [1.744, 9.971, 19.744], [5.722, 6.17, 16.165], [4.67, 4.554, 15.203], [0.318, 2.792, 15.518], [5.218, 3.015, 18.111], [6.119, 1.484, 15.032], [8.773, 1.251, 12.374], [8.294, 6.28, 12.233], [0.165, 1.333, 13.407], [5.89, 5.086, 12.505], [8.644, 8.118, 13.576], [9.902, 1.11, 15.368], [1.898, 2.388, 13.972]]}, "notes_on_the_results": {"known_limit": "Where our DFT code holds a lanthanide's 4f shell in the core, it uses pslibrary's PAW files with an added f projector. That projector was set by agreement with VASP, so a repeat in VASP isn't wholly independent. "}, "run_times": ["melt and quench of 2 cells with the learned potential PET-MAD, 64 runs (164 atoms): 2,531 to 5,647 s each on 4 vCPUs (AMD EPYC, Intel Xeon).", "r²SCAN relaxation in our DFT code, 128 runs (164 atoms): 131 to 772 s each on 16 vCPUs (AMD EPYC, Intel Xeon).", "HSE06 single point in our DFT code, 4 runs (164 atoms): 539 to 1,003 s each on 16 vCPUs (AMD EPYC, Intel Xeon)."]}